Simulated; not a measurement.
{"formula": "BaPd2InSb", "space_group": "P4/nmm", "property": "plasma frequency and Fermi velocity", "method": {"name": "r²SCAN", "program": "The DFT code and BoltzTraP2 26.3.1", "known_error": "In our tests on 28 metals, its plasma frequencies missed the measured ones by 13% in the median and were mostly too high, most of all in the magnets Fe and FeSn, at 1.7 and 2.6 times the measured."}, "notes": ["BoltzTraP2 interpolated the bands from 228 irreducible k-points. The sums over the Fermi surface are at 300 K, without spin–orbit coupling. The plasma frequency is Drude's, unscreened. All electrons are taken to have one mean free path λ, which isn't calculated. Correlations that make electrons heavier are left out."], "values": {"plasma_frequency_eV": 4.18, "rms_fermi_velocity_1e5_m_per_s": 4.74, "resistivity_times_mean_free_path_1e-16_ohm_m2": 14.9, "lowest_plasma_frequency_eV": 3.68, "highest_plasma_frequency_eV": 4.41, "resistivity_times_mean_free_path_along_best_axis_1e-16_ohm_m2": 13.2, "resistivity_times_mean_free_path_along_worst_axis_1e-16_ohm_m2": 19.8}, "structure": {"origin_choice": 2, "cell": {"a": 4.739, "c": 10.909}, "sites": [["Ba", "2c", 0.25, 0.25, 0.2388], ["Pd", "2a", 0.75, 0.25, 0], ["Pd", "2c", 0.25, 0.25, 0.6305], ["In", "2b", 0.75, 0.25, 0.5], ["Sb", "2c", 0.25, 0.25, 0.8773]], "relaxed_in": "r²SCAN", "starting_structure": "a calculated one from the Open Quantum Materials Database"}, "ground_state": {"method": "r²SCAN", "program": "dft", "energy_above_hull_meV_per_atom": 49, "magnetic_order": "none"}, "notes_on_the_results": {"notes": ["The plasma frequency is 4.41 eV in the ab plane and 3.68 along c, with a root mean square of 4.18. On their own k-mesh, these sums have 0.73 states per eV and atom at the Fermi level.", "The resistivity times λ is 13.2 × 10⁻¹⁶ Ω m² in the ab plane and 19.8 along c, with a harmonic mean of 14.9."]}, "run_times": {"this_property": ["r²SCAN single point with band energies (10 atoms, 196 k-points, bands at 40 k-points): 23 s on 4 vCPUs (AMD EPYC).", "r²SCAN single point with band energies, 4 runs (10 atoms, 196 k-points): from 11 s (bands at 92 k-points) to 19 s (bands at 320 k-points) on 16 vCPUs (AMD EPYC), summing to 58 s.", "BoltzTraP2, band interpolation and Boltzmann transport, 3 runs (10 atoms, 8 bands): from 5 s (40 irreducible k-points) to 6 s (228 irreducible k-points) on 4 vCPUs (AMD EPYC), summing to 17 s.", "Together these used 18 vCPU-minutes."]}}